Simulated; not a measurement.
{"formula": "ZnAlF5", "space_group": "Immm", "property": "orbital make-up of the electronic states", "method": {"name": "r²SCAN, with Löwdin's projections of the states", "program": "our DFT code", "known_error": "In our tests on 61 crystals, our DFT code and VASP agreed within 0.05 eV on a centre and 1 point on a share nine times in ten, but another choice of orbitals often changes a share by 10 to 60% of itself, and typically moves a centre by 0.1 eV, or by 0.3 for an early metal's d and 0.7 for a metal's p."}, "notes": ["Our DFT code projects the states on free atoms' orbitals, made orthogonal by Löwdin's method, and our own script averages over energy, so counts and shares are approximate.", "A shell's centre is the mean energy of the middle 80% of its filled states, over all its element's atoms, and its marks are the means around their 10% and 90% points. Its count includes its share of the bonds, so a formally empty shell has one too.", "What a shell has below the lowest energy that is counted, as in the 2s bands of N, O and F, is left out, so its count can be short.", "In our tests against measurement (in arXiv:1505.05245 and arXiv:2007.11150), r²SCAN put the d states of Zn and Cd 1.6 to 3.2 eV too high.", "Energies are from the valence-band top, and states are counted down to −12 eV, or −17 for Zn 3d. A shell may have gaps between its marks, so its centre is a mean and needn't be a level. Weight in a distant band can pull a mark far out, and the centre too.", "The shares of the highest filled and the lowest empty state are means over any states that are degenerate with them. Those within 0.3 eV can differ, since a flatter band nearby can outweigh that state.", "The remaining notes are on the crystal's structure and ground state.", "The gap of a halide in r²SCAN is typically 25 to 35% too narrow, by our tests."], "caution": "Some of these results are doubtful; see the notes after them.", "structure": {"cell": {"a": 3.538, "b": 6.165, "c": 7.375}, "sites": [["Zn", "2a", 0, 0, 0], ["Al", "2c", 0.5, 0.5, 0], ["F", "2d", 0.5, 0, 0.5], ["F", "4h", 0, 0.2946, 0.5], ["F", "4i", 0, 0, 0.2572]], "relaxed_in": "r²SCAN", "starting_structure": "a calculated one, made by putting other elements into a structure from the Materials Project or the Crystallography Open Database and relaxing it with the learned potential PET-OMat"}, "values": {"filled_shells": {"Zn 3d": {"electrons_per_atom": 10.0, "centre_eV": -2.55, "lower_mark_eV": -4.1, "upper_mark_eV": -0.5}, "Al 3p": {"electrons_per_atom": 0.5, "centre_eV": -3.8, "lower_mark_eV": -5.5, "upper_mark_eV": -1.4}, "F 2p": {"electrons_per_atom": 5.7, "centre_eV": -2.29, "lower_mark_eV": -4.8, "upper_mark_eV": -0.5}}, "shares_within_0.3_eV_of_the_valence_band_top_percent": {"F 2p": 58, "Zn 3d": 40, "the rest": 2}, "shares_within_0.3_eV_of_the_conduction_band_bottom_percent": {"F 2p": 4, "Al 3p": 2, "Zn 3d": 1, "the rest": 93}, "shares_of_the_highest_filled_state_percent": {"F 2p": 59, "Zn 3d": 40, "the rest": 2}, "shares_of_the_lowest_empty_state_percent": {"F 2p": 2, "Zn 3d": 1, "the rest": 97}}, "ground_state": {"method": "r²SCAN", "program": "our DFT code", "energy_above_hull_meV_per_atom": 43, "magnetic_order": "none"}, "notes_on_the_results": {"notes": ["The rest of the states lies in shells that aren't named, such as most elements' outer s, or in no orbital, as between the atoms. At the conduction-band bottom it is so large that the named shells are a poor description. Most metals' empty p shells aren't projected on, so their neighbours' counts and shares take in part of that weight."]}, "run_times": {"this_property": ["Our DFT code, r²SCAN single point with density of states (7 atoms, 8×8×8 k-mesh, 18×18×18 k-mesh for the density of states): 12 s on 16 vCPUs (AMD EPYC)."]}}